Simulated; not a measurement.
{"formula": "Ca3TeO6", "space_group": "P2_1/c", "property": "phonon spectrum", "method": {"name": "harmonic phonons by finite displacements in r²SCAN", "program": "The DFT code for the forces and phonopy 4.13 for the interpolation, with our own scripts for the force constants and sums", "known_error": "In our tests of r²SCAN on insulators without moments, the highest optical frequency at Γ, without any longitudinal shift, was typically 1.3% from the measured one (91 crystals) and the entropy at 298 K 1.2% (62), with nine in ten within about 6 and 4%, but one soft polar mode was 30% too low."}, "notes": ["The force constants are from frozen waves at 8 distinct wavevectors, on a superlattice that is at least 11 Å across.", "The LO–TO splitting is from Born charges and ε∞ found by perturbation theory with r²SCAN.", "The optical frequencies at Γ are without the shift of the longitudinal modes.", "The sums over the modes are given whether or not the crystal survives to each temperature, and leave out anharmonicity and thermal expansion.", "An instability between the calculated wavevectors could be missed, as could a weak one to a uniform strain.", "The Debye temperature is that of a Debye spectrum with the same mean frequency, and can lie far from the usual one, which rests on the sound waves.", "The dispersion's lines are in the reciprocal axes of the conventional cell, and run from Γ up to the wave that doubles the primitive cell. A point with * is interpolated, which is least sure for the lowest branches, and can make a real mode imaginary. At ζ = 0 the longitudinal modes have their shift for that direction.", "Wavevectors q are in the reciprocal axes of the conventional cell.", "The values leave out spin–orbit coupling.", "The remaining notes are on the crystal's structure and ground state.", "The gap in r²SCAN is typically 20 to 30% too narrow, by our tests."], "structure": {"cell": {"a": 5.566, "b": 5.812, "c": 9.742, "beta": 124.55}, "sites": [["Ca", "2a", 0, 0, 0], ["Ca", "4e", 0.2288, 0.0549, 0.745], ["Te", "2d", 0.5, 0, 0.5], ["O", "4e", 0.1689, 0.1784, 0.4505], ["O", "4e", 0.26, 0.7258, 0.43], ["O", "4e", 0.3885, 0.0542, 0.2752]], "relaxed_in": "r²SCAN", "starting_structure": "a calculated one from the Materials Project"}, "values": {"has_imaginary_modes": false, "highest_frequency_cm-1": 746, "optical_frequencies_at_gamma_cm-1": [99, 106, 121, 134, 141, 150, 153, 167, 173, 180, 190, 192, 204, 205, 214, 218, 231, 242, 242, 248, 255, 258, 268, 284, 284, 291, 297, 299, 308, 320, 335, 347, 373, 392, 398, 406, 414, 423, 439, 448, 450, 454, 457, 471, 489, 583, 601, 604, 619, 626, 631, 637, 661, 664, 670, 721, 722], "highest_longitudinal_frequency_at_gamma_cm-1": 746, "frequencies_at_zone_boundary_cm-1": {"q = (1/2, 0, 0)": [63, 95, 98, 108, 109, 116, 122, 124, 143, 147, 153, 177, 177, 183, 188, 193, 200, 200, 221, 223, 236, 237, 241, 260, 279, 280, 286, 298, 302, 305, 310, 320, 323, 333, 342, 354, 413, 414, 414, 416, 417, 422, 432, 443, 485, 487, 489, 503, 588, 594, 606, 608, 627, 630, 634, 645, 719, 726, 727, 730], "q = (0, 0, 1/2)": [71, 71, 79, 79, 105, 105, 128, 128, 151, 151, 179, 179, 190, 190, 205, 205, 214, 214, 224, 224, 240, 240, 248, 248, 272, 272, 274, 274, 304, 304, 314, 314, 327, 327, 358, 358, 401, 401, 416, 416, 443, 443, 453, 453, 461, 461, 486, 486, 592, 592, 609, 609, 627, 627, 658, 658, 709, 709, 723, 723], "q = (0, 1/2, 1/2)": [90, 90, 99, 99, 113, 113, 129, 129, 144, 144, 158, 158, 193, 193, 193, 193, 206, 206, 225, 225, 231, 231, 267, 267, 277, 277, 293, 293, 294, 294, 305, 305, 342, 342, 356, 356, 403, 403, 419, 419, 422, 422, 442, 442, 480, 480, 485, 485, 590, 590, 612, 612, 624, 624, 651, 651, 724, 724, 726, 726], "q = (1/2, 0, 1/2)": [91, 91, 105, 105, 113, 113, 130, 130, 144, 144, 148, 148, 174, 174, 185, 185, 208, 208, 220, 220, 243, 243, 258, 258, 272, 272, 288, 288, 308, 308, 313, 313, 327, 327, 349, 349, 411, 411, 413, 413, 424, 424, 438, 438, 480, 480, 506, 506, 594, 594, 611, 611, 629, 629, 636, 636, 717, 717, 730, 730], "q = (1/2, 1/2, 1/2)": [91, 91, 109, 109, 110, 110, 147, 147, 151, 151, 155, 155, 170, 170, 170, 170, 193, 193, 215, 215, 233, 233, 246, 246, 258, 258, 280, 280, 304, 304, 322, 322, 342, 342, 366, 366, 402, 402, 429, 429, 433, 433, 444, 444, 470, 470, 503, 503, 600, 600, 624, 624, 638, 638, 664, 664, 676, 676, 725, 725], "q = (1/2, 1/2, 0)": [93, 93, 111, 111, 126, 126, 136, 136, 141, 141, 151, 151, 167, 167, 181, 181, 192, 192, 209, 209, 238, 238, 258, 258, 265, 265, 271, 271, 299, 299, 342, 342, 344, 344, 360, 360, 402, 402, 415, 415, 431, 431, 443, 443, 481, 481, 495, 495, 598, 598, 619, 619, 636, 636, 662, 662, 687, 687, 726, 726], "q = (0, 1/2, 0)": [94, 94, 99, 99, 124, 124, 136, 136, 147, 147, 150, 150, 168, 168, 194, 194, 205, 205, 220, 220, 243, 243, 264, 264, 275, 275, 277, 277, 296, 296, 310, 310, 347, 347, 359, 359, 398, 398, 421, 421, 433, 433, 441, 441, 471, 471, 491, 491, 597, 597, 611, 611, 632, 632, 648, 648, 715, 715, 729, 729]}, "dispersion_cm-1": {"(ζ, 0, 0)": {"ζ = 0": [0, 0, 0, 99, 109, 121, 134, 141, 150, 153, 167, 174, 180, 190, 192, 205, 215, 217, 230, 231, 242, 248, 253, 255, 258, 284, 284, 284, 291, 299, 303, 314, 320, 335, 347, 374, 392, 399, 406, 423, 439, 448, 450, 454, 456, 471, 489, 513, 583, 601, 604, 626, 627, 632, 637, 664, 670, 721, 722, 744], "ζ = 1/4*": [65, 72, 88, 104, 113, 122, 127, 135, 140, 152, 156, 164, 174, 184, 191, 191, 200, 204, 222, 224, 239, 243, 248, 265, 274, 276, 292, 292, 298, 306, 310, 319, 322, 334, 347, 360, 397, 405, 411, 415, 433, 433, 439, 445, 469, 485, 490, 510, 586, 598, 603, 620, 630, 630, 632, 651, 700, 723, 724, 738], "ζ = 1/2": [63, 95, 98, 108, 109, 116, 122, 124, 143, 147, 153, 177, 177, 183, 188, 193, 200, 200, 221, 223, 236, 237, 241, 260, 279, 280, 286, 298, 302, 305, 310, 320, 323, 333, 342, 354, 413, 414, 414, 416, 417, 422, 432, 443, 485, 487, 489, 503, 588, 594, 606, 608, 627, 630, 634, 645, 719, 726, 727, 730]}, "(0, ζ, 0)": {"ζ = 0": [0, 0, 0, 101, 106, 121, 134, 141, 150, 156, 167, 173, 183, 190, 192, 204, 205, 215, 225, 242, 242, 242, 251, 255, 258, 268, 284, 291, 297, 297, 303, 308, 325, 335, 347, 373, 398, 406, 413, 423, 439, 440, 450, 454, 457, 471, 480, 501, 583, 601, 604, 619, 631, 636, 660, 661, 670, 721, 722, 743], "ζ = 1/4*": [54, 59, 97, 107, 115, 120, 133, 140, 143, 148, 152, 160, 174, 190, 192, 197, 202, 209, 224, 236, 237, 241, 252, 258, 263, 271, 282, 282, 302, 303, 309, 314, 331, 346, 351, 363, 399, 404, 414, 425, 434, 439, 444, 446, 460, 478, 483, 497, 588, 604, 604, 616, 632, 635, 645, 655, 694, 721, 724, 738], "ζ = 1/2": [94, 94, 99, 99, 124, 124, 136, 136, 147, 147, 150, 150, 168, 168, 194, 194, 205, 205, 220, 220, 243, 243, 264, 264, 275, 275, 277, 277, 296, 296, 310, 310, 347, 347, 359, 359, 398, 398, 421, 421, 433, 433, 441, 441, 471, 471, 491, 491, 597, 597, 611, 611, 632, 632, 648, 648, 715, 715, 729, 729]}, "(0, 0, ζ)": {"ζ = 0": [0, 0, 0, 99, 121, 124, 134, 141, 150, 153, 168, 180, 190, 192, 192, 205, 215, 216, 217, 231, 242, 248, 255, 258, 267, 276, 284, 284, 291, 299, 303, 310, 320, 335, 347, 373, 392, 406, 412, 423, 439, 448, 450, 454, 455, 471, 485, 489, 583, 601, 604, 626, 627, 637, 657, 664, 670, 721, 722, 726], "ζ = 1/4*": [37, 42, 70, 94, 107, 110, 126, 134, 147, 171, 176, 183, 183, 188, 202, 205, 208, 214, 217, 229, 238, 246, 250, 261, 266, 273, 275, 282, 296, 306, 307, 313, 322, 332, 350, 367, 394, 406, 412, 421, 441, 446, 451, 454, 456, 468, 485, 488, 585, 601, 603, 624, 627, 627, 657, 660, 689, 720, 723, 724], "ζ = 1/2": [71, 71, 79, 79, 105, 105, 128, 128, 151, 151, 179, 179, 190, 190, 205, 205, 214, 214, 224, 224, 240, 240, 248, 248, 272, 272, 274, 274, 304, 304, 314, 314, 327, 327, 358, 358, 401, 401, 416, 416, 443, 443, 453, 453, 461, 461, 486, 486, 592, 592, 609, 609, 627, 627, 658, 658, 709, 709, 723, 723]}}, "density_of_states": {"bin_width_cm-1": 40, "percent_of_modes": [0, 1, 8, 9, 9, 8, 9, 8, 7, 2, 10, 5, 4, 0, 3, 8, 3, 3, 4]}, "mean_frequency_cm-1": 349, "mean_frequency_by_element_cm-1": {"Ca": 224, "Te": 263, "O": 426}, "debye_temperature_of_the_mean_frequency_K": 670, "widest_gap_cm-1": 67, "branch_groups": [{"branches": 36, "range_cm-1": [0, 374], "kinetic_energy_percent": {"Ca": 48, "O": 40, "Te": 12}}, {"branches": 12, "range_cm-1": [392, 516], "kinetic_energy_percent": {"O": 86}}, {"branches": 8, "range_cm-1": [583, 664], "kinetic_energy_percent": {"O": 94}}, {"branches": 4, "range_cm-1": [670, 746], "kinetic_energy_percent": {"O": 93}}], "zero_point_energy_meV_per_atom": 64.9, "vibrational_free_energy_meV_per_atom": {"50 K": 65, "100 K": 63, "200 K": 55, "298 K": 38, "600 K": -48, "1000 K": -218}, "vibrational_entropy_J_per_K_mol_atoms": {"50 K": 1.0, "100 K": 4.4, "200 K": 12.4, "298 K": 19.4, "600 K": 34.5, "1000 K": 46.6}, "isochoric_heat_capacity_J_per_K_mol_atoms": {"50 K": 2.5, "100 K": 7.9, "200 K": 15.4, "298 K": 19.3, "600 K": 23.2, "1000 K": 24.3}, "isochoric_specific_heat_at_298_K_J_per_g_K": 0.562, "mean_on_site_force_constant_N_per_m": {"Ca": 138, "Te": 763, "O": 204}, "rms_displacement_along_one_axis_at_298_K_Å": {"Ca": 0.082, "Te": 0.055, "O": 0.09}, "rms_displacement_along_one_axis_at_0_K_Å": {"Ca": 0.047, "Te": 0.028, "O": 0.058}, "rms_displacement_by_axis_at_298_K_Å": {"Ca": {"a": 0.082, "b": 0.076, "c": 0.087}, "Te": {"a": 0.055, "b": 0.053, "c": 0.056}, "O": {"a": 0.089, "b": 0.087, "c": 0.093}}}, "ground_state": {"method": "r²SCAN", "program": "dft", "energy_above_hull_meV_per_atom": 0, "magnetic_order": "none"}, "notes_on_the_results": {"notes": ["The zone's boundary is listed only where a wave doubles the cell. The softest mode there has 57% of its kinetic energy on O and 43% on Ca. O moves furthest."]}, "run_times": {"this_property": ["r²SCAN single point, 37 runs (20 atoms, 32 k-points): 12 to 23 s each on 4 vCPUs (AMD EPYC), summing to 10 min.", "r²SCAN single point, 109 runs (40 atoms, 16 k-points): 11 to 20 s each on 16 vCPUs (AMD EPYC), summing to 25 min.", "r²SCAN DFPT permittivity and Born charges with their ground state (20 atoms, 36 k-points, further k-points of its own for the field's response): 10 s on 16 vCPUs (AMD EPYC).", "phonopy, phonon spectrum and thermal properties from given force constants (20 atoms): 15 s on 4 vCPUs (Intel Xeon).", "phonopy, phonon density of states from given force constants (20 atoms): 5 s on 4 vCPUs (Intel Xeon).", "phonopy, phonon dispersion from given force constants (20 atoms): 2 s on 4 vCPUs (Intel Xeon).", "Together these used 7.4 vCPU-hours."]}}